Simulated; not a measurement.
{"formula": "LiEu2", "space_group": "I4/mmm", "property": "orbital make-up of the electronic states", "method": {"name": "r²SCAN, with Löwdin's projections of the states", "program": "our DFT code", "known_error": "In our tests on 61 crystals, our DFT code and VASP agreed within 0.05 eV on a centre and 1 point on a share nine times in ten, but another choice of orbitals often changes a share by 10 to 60% of itself, and typically moves a centre by 0.1 eV, or by 0.3 for an early metal's d and 0.7 for a metal's p."}, "notes": ["Our DFT code projects the states on free atoms' orbitals, made orthogonal by Löwdin's method, and our own script averages over energy, so counts and shares are approximate.", "A shell's centre is the mean energy of the middle 80% of its filled states, over all its element's atoms, and its marks are the means around their 10% and 90% points. Its count includes its share of the bonds, so a formally empty shell has one too.", "Energies are from the Fermi level, and states are counted down to −12 eV, or −17 for Eu 5d. A shell may have gaps between its marks, so its centre is a mean and needn't be a level. Weight in a distant band can pull a mark far out, and the centre too.", "Densities of states are of both spins, and are converged to about 5%, except beside narrow peaks and in dips. Those at the Fermi level are averaged over about 0.1 eV, so beside a steep edge they take in its tail.", "The rest of the states lies in shells that aren't named, such as most elements' outer s, or in no orbital, as between the atoms. Most metals' empty p shells aren't projected on, so their neighbours' counts and shares take in part of that weight.", "The d shell of Eu is wide enough to take in part of the neighbours' states, so its weight in the filled states and at the Fermi level can be too high.", "These states are calculated without spin–orbit coupling, which would split Eu 4f.", "The remaining notes are on the crystal's structure and ground state.", "r²SCAN puts Eu's filled 4f levels too high, which narrows the gap of a compound of divalent Eu or closes it, and its volume can be 5% too small.", "r²SCAN can choose the wrong magnetic order in a metal."], "values": {"filled_shells": {"Eu 5d": {"electrons_per_atom": 1.5, "centre_eV": -0.86, "lower_mark_eV": -2.0, "upper_mark_eV": -0.1}, "Eu 4f": {"electrons_per_atom": 6.9, "centre_eV": -0.46, "lower_mark_eV": -0.6, "upper_mark_eV": -0.3}}, "states_at_the_fermi_level_per_eV_per_atom": 1.12, "mean_states_per_eV_per_atom_in_ranges_from_the_fermi_level": {"−1.5 to 0 eV": 3.82, "−0.3 to 0 eV": 1.6, "0 to 0.3 eV": 0.59, "0 to 1.5 eV": 0.93}, "shares_at_the_fermi_level_percent": {"Eu 5d": 53, "Eu 4f": 27, "the rest": 19}, "states_at_the_fermi_level_per_eV_per_atom_of_its_element": {"Eu 5d": 0.9, "Eu 4f": 0.46}}, "structure": {"cell": {"a": 4.026, "c": 13.273}, "sites": [["Li", "2a", 0, 0, 0], ["Eu", "4e", 0, 0, 0.3428]], "relaxed_in": "r²SCAN", "starting_structure": "a calculated one from the Alexandria database"}, "ground_state": {"method": "r²SCAN", "program": "our DFT code", "energy_above_hull_meV_per_atom": 9, "magnetic_order": "antiferromagnetic"}, "notes_on_the_results": {"notes": ["Within 1.5 eV of the Fermi level the density of states, per eV and atom and averaged over about 0.1 eV, is highest (16.57) at −0.45 eV. It stays above half of that from −0.58 to −0.33 eV. Within 1.5 eV of the Fermi level it is lowest (0.36) at +0.30 eV."]}, "run_times": {"this_property": ["Our DFT code, r²SCAN single point with density of states (6 atoms, 243 k-points, 1,280-point k-mesh for the density of states, spin-polarised): 17 s on 16 vCPUs (Intel Xeon)."]}}